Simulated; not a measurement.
{"formula": "K2ReI6", "space_group": "P2_1/c", "property": "magnetic ground state among collinear orders", "method": {"name": "r²SCAN+rVV10", "program": "dft", "known_error": "On insulators without a U in our tests, it told rightly whether a magnet has a net moment or is an antiferromagnet in 124 of 135, missed measured ordered moments by 0.4 μB on average, and gave an order to 9 of 22 that really have none. Its competing phases and elements may have used any of our builds. Put on one zero, their energies agreed within 0.13 meV per atom in nine of ten, but about one magnetic run in fifty ended in another state."}, "notes": ["The moments are spins alone, and a site's is that within a sphere whose radius is about 0.4 of its atom's shortest bond. That holds only a third to three quarters of a 4d or 5d ion's spin.", "The values with spin–orbit coupling rest on a further run, with no atom moved and the spins started along c. All the others leave it out.", "Without a U, the gap in r²SCAN+rVV10 of a compound with moments on an open d shell can be several times too narrow.", "With spin–orbit coupling a gap in r²SCAN+rVV10 is usually too narrow, so it needn't be nearer the real one than the gap without.", "The magnetic orders were compared without spin–orbit coupling, which is strong on Re, and can change which is lowest."], "caution": "Some of these results are doubtful; see the notes after them.", "structure": {"cell": {"a": 7.733, "b": 7.987, "c": 13.521, "beta": 124.38}, "sites": [["K", "4e", 0.2763, 0.0705, 0.7504], ["Re", "2a", 0, 0, 0], ["I", "4e", 0.1691, 0.5001, 0.7405], ["I", "4e", 0.2215, 0.7146, 0.0296], ["I", "4e", 0.3247, 0.1932, 0.0365]], "relaxed_in": "r²SCAN+rVV10", "starting_structure": "a measured one from the Crystallography Open Database"}, "values": {"magnetic_order": "antiferromagnetic", "kind_of_order_is_decided_in_this_method": true, "net_moment_μB_per_formula_unit": 0.0, "site_moments_μB": {"Re": [2.12, -2.12]}, "with_spin_orbit": {"sizes_of_spin_moments_μB": {"Re": 2.06}}, "without_it_on_the_same_k_points": {"sizes_of_spin_moments_μB": {"Re": 2.12}}, "list_of_orders": [{"order": "the ground state's order (spins opposed in none of the Re–Re pairs at 7.73 Å and all at 7.86 Å)", "energy_meV_per_magnetic_atom": -13.4}, {"order": "spins opposed in all of the Re–Re pairs at 7.73 Å and half at 7.86 Å", "energy_meV_per_magnetic_atom": -12.6}, {"order": "spins opposed in all of the Re–Re pairs at 7.73 Å and all at 7.86 Å", "energy_meV_per_magnetic_atom": -9.9}, {"order": "spins opposed in none of the Re–Re pairs at 7.73 Å and half at 7.86 Å", "energy_meV_per_magnetic_atom": -9.8}, {"order": "parallel spins", "energy_meV_per_magnetic_atom": 0}]}, "ground_state": {"method": "r²SCAN+rVV10", "program": "dft", "energy_above_hull_meV_per_atom": 0}, "notes_on_the_results": {"notes": ["By their coarse meshes of k-points, the list's energies can be several meV off.", "The crystal's relaxation began in space group Pc with 18 atoms in the primitive cell, and ended within 0.03 Å of the higher symmetry of space group P2_1/c.", "Spins are parallel out to 7.73 Å, and opposed in all of the Re–Re pairs at 7.85 Å and in all at 7.90 Å. The spins form alternating (001) layers, 5.6 Å apart. With its spins parallel, the net moment is 3.00 μB per formula unit, which counts the spin outside the spheres too.", "This is the lowest state found from seven collinear starts. The list's distances and energies, per Re, are from rougher runs with fewer k-points, on the structure relaxed from parallel spins. With the two compared states relaxed and with the full k-points, this state lies 13.9 meV per Re below parallel spins. The list leaves out further states, from −9.4 up.", "The ground state's band edges weren't searched for again with spin–orbit coupling, so its gap with that may be too wide."]}}